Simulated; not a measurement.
{"formula": "Sr2NpPuN4", "space_group": "P2/m", "property": "Bader charges", "method": {"name": "r²SCAN, with Bader's analysis of the density", "program": "our DFT code", "known_error": "In our tests on over 100 crystals, our DFT code's and VASP's mean charges of an element differed by 0.01 e in the median, and by about 0.3 e at most, in perchlorates, where our DFT code's match a calculation with all the electrons."}, "notes": ["A Bader charge is not an oxidation state: in a salt it's usually smaller, and in an alloy it also counts how the atoms share the space.", "Our own script averages the atoms' charges, and gives any maximum of the density on a bond between two like atoms of a non-metal or metalloid to those atoms.", "Electrons between the atoms, as in an electride, count as an atom's unless the density has a maximum there.", "The values leave out spin–orbit coupling.", "The remaining notes are on the crystal's structure and ground state.", "A partly filled 5f shell has several states in r²SCAN, and a calculation can end in one that is up to 0.1 eV per atom above the lowest, with another gap and another ranking of the magnetic orders. In our tests, r²SCAN's volumes for metals with moments on uranium, plutonium or americium ran from 6% too small to 15% too large.", "The ground state's moments on neptunium and plutonium are the spins alone, without the orbital moments that spin–orbit coupling brings. The real moments on neptunium and plutonium, and their order, may be quite different, and in many such metals they vanish.", "DFT can miss strong correlation in the 5f bands of neptunium and plutonium, so the real states at the Fermi level may be quite different.", "r²SCAN can give a metal moments that are too large, or that the real one lacks, and can choose the wrong order."], "caution": "The crystal's structure or ground state is in some doubt; see the notes after the results.", "structure": {"cell": {"a": 6.217, "b": 3.584, "c": 6.33, "beta": 109.42}, "sites": [["Sr", "1a", 0, 0, 0], ["Sr", "1e", 0.5, 0.5, 0], ["Np", "1f", 0, 0.5, 0.5], ["Pu", "1g", 0.5, 0, 0.5], ["N", "2m", 0.2314, 0, 0.7028], ["N", "2n", 0.2636, 0.5, 0.2959]], "relaxed_in": "r²SCAN", "starting_structure": "a calculated one from the Alexandria database"}, "values": {"mean_charges_e": {"Sr": 1.42, "Np": 2.08, "Pu": 1.97, "N": -1.72}, "mean_basin_volumes_Å3": {"Sr": 17.4, "Np": 17.5, "Pu": 17.5, "N": 15.8}}, "ground_state": {"method": "r²SCAN", "program": "our DFT code", "energy_above_hull_meV_per_atom": 9, "magnetic_order": "ferromagnetic", "kind_of_order_is_decided_in_this_method": false}, "notes_on_the_results": {"notes": ["The remaining notes are on the crystal's structure and ground state.", "The magnetic order is undecided, since the lowest states are too close to rank with confidence.", "The magnetic order is in doubt, since the runs that ranked the orders may have filled the orbitals differently.", "The ground state's bands, in r²SCAN, touch or overlap only slightly, and that functional can close a real gap.", "Spin–orbit coupling takes the ground state's density of states at the Fermi level from 0.10 to 0.25 per eV per atom."]}, "run_times": {"this_property": ["Our DFT code, r²SCAN single point with Bader charges (8 atoms, 686 k-points, spin-polarised): 4.6 min on 16 vCPUs (Intel Xeon)."]}}